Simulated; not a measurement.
{"formula": "SrBe2H6", "space_group": "C2/m", "property": "effective masses", "method": {"name": "r²SCAN without spin–orbit coupling or phonons, as the bare bands' conductivity masses, averaged over each edge's carriers at 300 K", "program": "The DFT code and BoltzTraP2 26.3.1", "known_error": "In our tests against HSE06 with spin–orbit coupling, r²SCAN's mean masses were 8% off for the electrons of 12 semiconductors and 13% off for the holes of nine, which were mostly too light."}, "notes": ["A carrier's mass is the harmonic mean over directions.", "The distance to the next band is the least at one k-point, among the states within 0.1 eV of the edge.", "Coordinates of k are in the reciprocal axes of the conventional cell.", "The remaining notes are on the crystal's structure and ground state.", "The gap in r²SCAN is typically 20 to 30% too narrow, by our tests."], "values": {"electron_mass_mₑ": 0.46, "electron_masses_by_direction_mₑ": {"at 6° from [101]": 0.38, "at 2° from [10−1]": 0.42, "along b": 0.64}, "electron_density_of_states_mass_mₑ": 0.46, "effective_density_of_conduction_states_at_300_K_per_cm3": 7.9e+18, "conduction_bottom_at": "Γ", "distance_to_the_next_conduction_band_eV": 1.54, "hole_mass_mₑ": 1.1, "hole_masses_by_direction_mₑ": {"at 4° from [101]": 0.62, "along b": 1.7, "at 12° from [10−1]": 1.9}, "hole_density_of_states_mass_mₑ": 3.2, "effective_density_of_valence_states_at_300_K_per_cm3": 1.4e+20, "valence_top_at": "near k = (0.24, 0.19, 0.17)", "distance_to_the_next_valence_band_eV": 0.48}, "structure": {"cell": {"a": 5.149, "b": 7.536, "c": 4.509, "beta": 100.33}, "sites": [["Sr", "2a", 0, 0, 0], ["Be", "4h", 0, 0.3628, 0.5], ["H", "4i", 0.3114, 0, 0.5687], ["H", "8j", 0.1268, 0.2788, 0.761]], "relaxed_in": "r²SCAN", "starting_structure": "a calculated one from the Alexandria database"}, "ground_state": {"method": "r²SCAN", "program": "dft", "energy_above_hull_meV_per_atom": 41, "magnetic_order": "none"}, "run_times": {"this_property": ["r²SCAN single point with band energies, 3 runs (9 atoms, 5×5×5 k-mesh): from 7 s (bands at 264 k-points) to 9 s (bands at 185 k-points) on 4 vCPUs (Intel Xeon), summing to 23 s.", "r²SCAN single point with band energies, 3 runs (9 atoms, 5×5×5 k-mesh): from 4 s (bands at 286 k-points) to 5 s (bands at 320 k-points) on 16 vCPUs (Intel Xeon), summing to 13 s.", "BoltzTraP2, band interpolation and Boltzmann transport (9 atoms, 3 bands, 695 irreducible k-points): 12 s on 4 vCPUs (AMD EPYC).", "Together these used 5.8 vCPU-minutes."]}}